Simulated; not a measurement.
{"formula": "RuP3O9", "space_group": "P-1", "property": "lattice thermal conductivity", "of": {"temperature_K": 300}, "method": {"name": "the phonons' Boltzmann equation with three-phonon, four-phonon and isotope scattering but none by spins, and wave-like tunnelling between branches, on forces from r²SCAN", "program": "The DFT code, phono3py 4.13 and FourPhonon 1.3, with our own scripts for the force constants", "known_error": "In our test of r²SCAN near 300 K on 44 crystals that are bonded in three dimensions, it lay typically 13% above single crystals' measured values and 50% above polycrystals', and one in ten was off by a factor of 2. None of those was a metal or a magnet, or held hydrogen."}, "notes": ["Those differ slightly, which adds to the error of any difference between the runs, and can by itself fail a check.", "The crystal is taken as perfectly ordered, and any mixing of its elements on one kind of site, as in a solid solution, would usually lower the conductivity, and greatly if their masses differ widely.", "The conductivity is a mean over directions, for the perfect lattice as it is at 0 K, whether or not that survives to this temperature.", "The force constants were fitted to the forces in 142 randomly displaced supercells, with Born charges found by perturbation theory with PBEsol+U, on the crystal as relaxed in that, with a U of 3.5 eV on Ru.", "The forces are those of the ferrimagnetic state that was calculated, at 0 K. Heat that the spins carry is left out, and so is their scattering of phonons. That scattering would lower the lattice's part, above all where the spins are disordered. In our test at 300 K, MnF₂, MnO and MnTe, and NiO and Fe₂O₃ with a U, came out at 0.7 to 1.4 times their measured conductivities, but Cr₂O₃ at 3.4 times.", "The strongest bonds set the cubic forces' share, which says little of a loosely held atom.", "The carriers' medians are weighted by the heat that each mode carries, and that of the free path needn't be the product of the other two. These medians follow whichever modes still carry the heat, so more scattering can raise them.", "Branches are counted from the lowest at each wavevector.", "The phonons' mesh has 225 wavevectors, and a listed mode's share of the heat is that of all its equivalent wavevectors together. The modes nearest Γ also stand for the longer waves that the mesh misses, so their shares, and those of the lowest frequencies, depend on the mesh. The four-phonon rates are sampled at random, so the lifetime and share of a mode that is scattered mostly that way can be far off.", "Tunnelling between branches is in the conductivity, and is left out of the shares of the heat and of the medians.", "The grains' walls are taken to scatter every phonon. The values by axis within one grain have the bulk crystal's tunnelling.", "An element's sites are numbered in the order in which the structure lists them.", "The heat capacity and the diffusivity too are the vibrations' alone.", "Wavevectors q are in the reciprocal axes of the conventional cell.", "The remaining notes are on the crystal's structure and ground state.", "r²SCAN can choose the wrong magnetic order, or give one to a crystal that really has none."], "caution": "The crystal's structure or ground state is in some doubt; see the notes after the results.", "values": {"conductivity_W_per_m_K": 5.9, "conductivity_by_axis_W_per_m_K": {"a": 6.6, "b": 5.1, "c": 5.8}, "principal_conductivities_W_per_m_K": [4.7, 6.0, 7.0], "isotopically_pure_conductivity_W_per_m_K": 5.9, "conductivity_in_100_nm_grains_W_per_m_K": 4.0, "conductivity_by_axis_within_one_100_nm_grain_W_per_m_K": {"a": 4.1, "b": 3.8, "c": 3.9}, "frequency_below_which_heat_is_carried_in_100_nm_grains_cm-1": {"50%": 82, "90%": 262}, "percent_of_heat_by_the_lowest_three_branches_in_100_nm_grains": 50, "lattice_thermal_diffusivity_mm2_per_s": 3.3, "isochoric_heat_capacity_MJ_per_m3_K": 1.81, "heat_carriers": {"median_free_path_nm": 36, "median_speed_km_per_s": 3.0, "median_lifetime_ps": 11, "percent_of_heat_capacity_that_carries_half_the_heat": 1.1}, "frequency_below_which_heat_is_carried_cm-1": {"50%": 57, "90%": 207}, "percent_of_heat_by_frequency_cm-1": {"0 to 50": 40, "50 to 100": 33, "100 to 150": 12, "150 to 200": 5, "200 to 250": 3, "250 to 300": 2, "300 to 350": 2, "over 350": 3}, "percent_of_heat_by_branch": {"1": 18, "2": 23, "3": 24, "4": 6, "5": 4, "6": 4, "7 to 78": 21}, "modes_that_carry_the_most_heat": [{"branch": 3, "at": "q = (1/9, 0, 0)", "equivalent_wavevectors": 2, "frequency_cm-1": 37, "speed_km_per_s": 5.1, "lifetime_ps": 63, "percent_of_heat": 4.9}, {"branch": 2, "at": "q = (0, 0, 1/5)", "equivalent_wavevectors": 2, "frequency_cm-1": 27, "speed_km_per_s": 4.3, "lifetime_ps": 66, "percent_of_heat": 3.1}, {"branch": 3, "at": "q = (0, 1/5, 0)", "equivalent_wavevectors": 2, "frequency_cm-1": 42, "speed_km_per_s": 4.6, "lifetime_ps": 33, "percent_of_heat": 2.9}, {"branch": 2, "at": "q = (1/9, 0, 0)", "equivalent_wavevectors": 2, "frequency_cm-1": 30, "speed_km_per_s": 4.0, "lifetime_ps": 54, "percent_of_heat": 2.7}, {"branch": 3, "at": "q = (0, 1/5, −1/5)", "equivalent_wavevectors": 2, "frequency_cm-1": 56, "speed_km_per_s": 5.2, "lifetime_ps": 18, "percent_of_heat": 1.7}, {"branch": 2, "at": "q = (1/9, −1/5, 0)", "equivalent_wavevectors": 2, "frequency_cm-1": 47, "speed_km_per_s": 4.6, "lifetime_ps": 25, "percent_of_heat": 1.7}, {"branch": 3, "at": "q = (0, 0, 1/5)", "equivalent_wavevectors": 2, "frequency_cm-1": 32, "speed_km_per_s": 5.5, "lifetime_ps": 21, "percent_of_heat": 1.7}, {"branch": 3, "at": "q = (1/9, 0, −1/5)", "equivalent_wavevectors": 2, "frequency_cm-1": 56, "speed_km_per_s": 5.5, "lifetime_ps": 20, "percent_of_heat": 1.6}], "heat_capacity_weighted_anharmonic_linewidth_percent_of_frequency": 1.3, "cubic_forces_at_classical_thermal_displacements_percent_of_harmonic": 13, "four_phonon_percent_of_heat_carrying_phonons_scattering": 24, "tunnelling_percent_of_conductivity": 5}, "structure": {"cell": {"a": 5.049, "b": 7.046, "c": 10.404, "alpha": 98.75, "beta": 92.12, "gamma": 91.81}, "sites": [["Ru", "1a", 0, 0, 0], ["Ru", "1g", 0, 0.5, 0.5], ["P", "2i", 0.2417, 0.3059, 0.2316], ["P", "2i", 0.473, 0.0498, 0.8214], ["P", "2i", 0.4982, 0.3372, 0.642], ["O", "2i", 0.0915, 0.2943, 0.3519], ["O", "2i", 0.0887, 0.2635, 0.1038], ["O", "2i", 0.1837, 0.077, 0.8447], ["O", "2i", 0.2048, 0.363, 0.6274], ["O", "2i", 0.3343, 0.8767, 0.0693], ["O", "2i", 0.339, 0.6623, 0.4744], ["O", "2i", 0.383, 0.5112, 0.2371], ["O", "2i", 0.4608, 0.859, 0.3052], ["O", "2i", 0.4888, 0.1709, 0.2319]], "relaxed_in": "r²SCAN", "starting_structure": "a calculated one from the Materials Project"}, "ground_state": {"method": "r²SCAN", "program": "dft", "energy_above_hull_meV_per_atom": 0, "magnetic_order": "ferrimagnetic"}, "notes_on_the_results": {"notes": ["The direction of the lowest principal value lies 29° from b.", "The conductivity would be 40% higher without four-phonon scattering, and 1% lower in the relaxation-time approximation.", "Our own correction for the longest sound waves, which phono3py's mesh samples poorly, gives 14% of the conductivity.", "Tunnelling isn't calculated again for the mean values without four-phonon scattering, with one isotope of each element and in grains, but is held at 0.32 W/(m K).", "By the fitted force constants, the lowest optical mode at Γ is 71 cm⁻¹, with 66% of its kinetic energy on O (17% on O1 and 13% on O2) and 34% on P (15% on P1 and 12% on P2); and the lowest mode of the waves that double the cell, at q = (0, 1/2, 1/2), is 34 cm⁻¹, with 45% of its kinetic energy on O, 35% on Ru (24% on Ru2 and 11% on Ru1) and 20% on P. Under 40 cm⁻¹ the fit can be off by tens of cm⁻¹, and can hide a weak instability.", "A separate calculation of its harmonic spectrum, by frozen waves, found no imaginary mode at its own wavevectors.", "The remaining notes are on the crystal's structure and ground state.", "Its opposed Ru moments are equal, as in an antiferromagnet, and it counts as ferrimagnetic only because no symmetry relates their sites.", "Without a U, the gap in r²SCAN of a compound with moments on an open d shell can be several times too narrow.", "The ground state leaves out spin–orbit coupling, which is strong on Ru, and can change or remove the moments, and with them the order and any gap."]}, "run_times": {"this_property": ["Drawing of randomly displaced supercells: 6 s on 4 vCPUs (Intel Xeon).", "r²SCAN single point, 145 runs (spin-polarised): from 32 s (78 atoms, 2×2×2 k-mesh) to 4.0 min (130 atoms, 12 k-points) on 16 vCPUs (AMD EPYC), summing to 3.5 h.", "r²SCAN single point, with its SCF unconverged (104 atoms, 2×2×2 k-mesh, spin-polarised): 14 min on 16 vCPUs (AMD EPYC).", "r²SCAN single point (104 atoms, 2×2×2 k-mesh, spin-polarised): 37 min on 32 vCPUs (AMD EPYC).", "PBEsol+U single point, 3 runs (26 atoms, spin-polarised): from 10 s (30 k-points) to 25 s (120 k-points) on 16 vCPUs (AMD EPYC), summing to 47 s.", "PBEsol+U search for the lowest filling of the orbitals (26 atoms, 8 k-points, spin-polarised, light settings): 78 s on 4 vCPUs (AMD EPYC).", "PBEsol+U relaxation (26 atoms, 30 k-points, spin-polarised, 7 steps): 24 s on 16 vCPUs (AMD EPYC).", "PBEsol+U single point with band energies, 2 runs (26 atoms, 120 k-points, spin-polarised): 33 s (bands at 45 k-points) and 40 s (bands at 107 k-points) on 16 vCPUs (AMD EPYC).", "PBEsol+U DFPT permittivity and Born charges with their ground state (26 atoms, 48 k-points, 96-point k-mesh for the field's response in a reduced basis, spin-polarised): 5.2 min on 16 vCPUs (AMD EPYC).", "phono3py and FourPhonon, phonon Boltzmann transport with three-phonon scattering and randomly sampled four-phonon processes, after a fit of force constants to given forces (26 atoms, 225 three-phonon q-points): 26 min on 16 vCPUs (AMD EPYC).", "Together these used 88 vCPU-hours."]}}